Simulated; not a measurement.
{"material": "ScIr₂ on SiGe(110)", "family": "metallic compounds on silicon and germanium", "design": {"semiconductor": "SiGe", "face": "(110)", "contact": "ScIr2"}, "name": "ScIr₂ on SiGe(110)", "semiconductor": "SiGe", "semiconductor_face": "(110)", "contact": "ScIr2", "contact_structure": "relaxed from COD 2310175", "contact_space_group": "Fd-3m", "spin": "none, so any magnetic order is left out", "terminating_element": null, "segregated_element": null, "method": "Periodic cells of alternating semiconductor and contact, each with two interfaces and its own orientation of the contact, which takes the strain. The learned potential PET-MAD chose each cell's endings and arrangement. Our DFT code then relaxed all but the semiconductor's middle in r²SCAN (PAW, 480 eV). A barrier joins r²SCAN's Fermi level to the bulk's HSE06 band edges through the electrostatic potential in that middle, with spin–orbit coupling in the valence edge. It and the interface energy are means of the cell's two interfaces. The interface energy is against the bulk semiconductor and the strained contact, whose strain energy is the learned potential's, at the chemical potentials given, which are in the middle of any range that is left free, and against the pure element for any added atoms. That with no reservoir has each cell at the potentials that favour it least, of those that the two crystals allow. A relaxation has settled once its forces are under 0.12 eV/Å and the next step promises under 0.03 eV, or once they are under 0.35 eV/Å and two steps have gained under 0.03 eV.", "check_against_measurements": {"summary": "This method failed its comparison with measurements on such contacts. Against published barriers of 12 compound contacts on Si and Ge, half of them sputtered nitrides and most with one reading, it was 0.30 eV off (root mean square). The difference between two contacts was 0.36 eV off, which is worse than the 0.26 eV of predicting none, and had the right sign in only 7 of 18 pairs that differ by 0.2 eV or more. Three of the nitrides, including the worst miss, had an amorphous layer at the interface, which the calculation lacks, but it fails without them too. SiGe and interface energies are unchecked. So these values are this method's, and aren't known to be a real contact's.", "properties": {}}, "notes": ["every interface is clean and at 0 K; the search lets the outer 3 to 4 Å of each crystal mix, which for a reactive metal can take up most or all of the contact, as that may be only 11 Å thick", "the search is short and can miss the lowest arrangement, and the barriers have no image lowering or band bending", "the k-mesh is shifted to leave out the zone's centre, so states at a band's very edge aren't sampled; a negative barrier means that the Fermi level lies in the band, and its size is rough", "VASP supplied the band edges' small steps from the k-mesh to the true extrema, and the spin–orbit shift", "SiGe is an ordered crystal, which stands for the alloy with equal parts"], "caution": "Some of these results are doubtful; see the notes after them.", "electron_barrier_eV": 0.72, "hole_barrier_eV": 0.32, "hse06_band_gap_eV": 1.03, "interface_energy_J_per_m2": -0.16, "interface_energy_with_no_reservoir_J_per_m2": 0.2, "values_are": "means over the cells", "cells_without_a_result": 0, "barrier_standard_error_eV": 0.08, "barrier_standard_error_is": "from the 0.14 eV by which such a contact's cells usually scatter", "chemical_potentials_against_the_elements_eV": {"Si": 0.01, "Ge": 0.01, "Sc": -1.24, "Ir": -0.61}, "cells": [{"contact_face": "(100)", "contact_strains_percent": [6.6, 0.5], "area_angstrom2": 87.0, "formula": "Ge52Ir48Sc27Si53", "electron_barrier_eV": 0.73, "hole_barrier_eV": 0.3, "interface_energy_J_per_m2": -0.0, "rough_electron_barriers_at_the_semiconductors_upper_and_lower_faces_from_the_field_in_its_middle_eV": [0.62, 0.85], "k_mesh": [4, 2, 1], "largest_force_eV_per_angstrom": 0.035, "relaxation_settled": true, "thickest_mixed_layer_angstrom": 2.1, "contact_atoms": 75, "contact_atoms_over_3.6_angstrom_from_the_semiconductors": 47, "structure_from_the_learned_potential": {"lattice_angstrom": [[-7.841, 0.0, 0.0], [-3.921, -11.089, 0.0], [-1.69, 2.518, 39.729]], "species": ["Ir", "Ir", "Ir", "Ir", "Ir", "Ir", "Sc", "Sc", "Sc", "Si", "Ir", "Ir", "Ir", "Ir", "Ir", "Sc", "Sc", "Sc", "Si", "Si", "Si", "Ge", "Ge", "Ir", "Ge", "Ge", "Si", "Ge", "Si", "Ge", "Si", "Si", "Ge", "Ge", "Ge", "Si", "Si", "Ge", "Ge", "Ge", "Si", "Si", "Si", "Si", "Si", "Si", "Ge", "Ge", "Ge", "Ge", "Si", "Si", "Si", "Si", "Ge", "Ge", "Ge", "Ge", "Si", "Si", "Si", "Si", "Ge", "Ge", "Ge", "Ge", "Si", "Si", "Si", "Si", "Ge", "Ge", "Ge", "Ge", "Si", "Si", "Si", "Si", "Ge", "Ge", "Ge", "Ge", "Si", "Si", "Si", "Si", "Ge", "Ge", "Ge", "Ge", "Si", "Si", "Si", "Si", "Ge", "Ge", "Ge", "Ge", "Si", "Ge", "Ge", "Si", "Ge", "Si", "Ge", "Si", "Ge", "Si", "Ge", "Si", "Ge", "Si", "Ge", "Si", "Ge", "Ge", "Si", "Ge", "Si", "Ge", "Si", "Si", "Si", "Sc", "Sc", "Sc", "Ir", "Ir", "Ir", "Ir", "Ir", "Ir", "Sc", "Sc", "Sc", "Ir", "Ir", "Ir", "Ir", "Ir", "Ir", "Sc", "Sc", "Sc", "Ir", "Ir", "Ir", "Ir", "Ir", "Ir", "Sc", "Sc", "Sc", "Ir", "Ir", "Ir", "Ir", "Ir", "Ir", "Sc", "Sc", "Sc", "Ir", "Ir", "Ir", "Ir", "Ir", "Ir", "Sc", "Sc", "Sc", "Ir", "Ir", "Ir", "Ir", "Ir", "Ir", "Sc", "Sc", "Sc"], "cartesian_positions_angstrom": [[-4.141, 0.069, -15.198], [-4.189, -7.405, -15.184], [-8.214, -3.728, -15.252], [-10.247, -9.305, -15.332], [-2.262, -1.737, -15.329], [-6.036, -5.394, -15.356], [-3.42, -4.342, -14.792], [-7.08, -0.836, -14.6], [-7.018, -8.24, -14.499], [-6.215, -3.622, -13.776], [-4.49, -1.999, -13.6], [-9.739, -7.543, -13.459], [-2.275, -0.116, -13.208], [-4.012, -9.231, -13.16], [-7.626, -5.471, -13.145], [-1.236, -2.78, -12.872], [-4.942, -6.382, -12.766], [-8.999, -10.284, -12.716], [-2.068, -5.379, -12.722], [-0.216, -0.196, -11.967], [-7.917, -7.443, -11.871], [-6.136, -9.098, -11.833], [-6.318, -1.91, -11.83], [-3.575, -4.04, -11.621], [-3.388, -1.502, -11.437], [-10.703, -8.075, -11.267], [-7.578, -5.348, -10.657], [-5.693, -3.825, -10.199], [-3.517, -5.966, -10.083], [-1.782, -4.328, -9.828], [-4.028, -11.043, -9.641], [-3.976, -0.018, -9.631], [-9.891, -9.702, -9.578], [-5.974, -9.718, -9.496], [-7.824, -6.693, -8.081], [-5.875, -2.879, -7.928], [-1.959, -2.878, -7.879], [-3.936, -6.892, -7.864], [-7.841, -1.499, -7.84], [-3.948, -1.49, -7.777], [-9.724, -8.185, -7.769], [-5.964, -8.17, -7.752], [-7.846, -5.572, -5.93], [-3.925, -5.525, -5.891], [-3.912, -0.016, -5.876], [0.01, -0.016, -5.915], [-9.782, -9.69, -5.88], [-5.878, -9.692, -5.88], [-5.899, -4.174, -5.894], [-1.949, -4.175, -5.865], [-5.881, -2.772, -3.921], [-1.96, -2.772, -3.921], [-5.881, -8.317, -3.921], [-9.802, -8.317, -3.921], [-7.841, -6.931, -3.921], [-3.921, -6.931, -3.921], [-3.921, -1.386, -3.921], [-7.841, -1.386, -3.921], [-3.921, 0.0, -1.96], [0.0, 0.0, -1.96], [-3.921, -5.545, -1.96], [-7.841, -5.545, -1.96], [-5.881, -4.158, -1.96], [-1.96, -4.158, -1.96], [-5.881, -9.703, -1.96], [-9.802, -9.703, -1.96], [-5.881, -8.317, 0.0], [-9.802, -8.317, 0.0], [-1.96, -2.772, 0.0], [-5.881, -2.772, 0.0], [-3.921, -1.386, 0.0], [-7.841, -1.386, 0.0], [-3.921, -6.931, 0.0], [-7.841, -6.931, 0.0], [-3.921, -5.545, 1.96], [-7.841, -5.545, 1.96], [0.0, 0.0, 1.96], [-3.921, 0.0, 1.96], [-5.881, -9.703, 1.96], [-9.802, -9.703, 1.96], [-1.96, -4.158, 1.96], [-5.881, -4.158, 1.96], [-1.96, -2.772, 3.921], [-5.881, -2.772, 3.921], [-9.802, -8.317, 3.921], [-5.881, -8.317, 3.921], [-3.921, -6.931, 3.921], [-7.841, -6.931, 3.921], [-7.841, -1.386, 3.921], [-3.921, -1.386, 3.921], [0.009, 0.074, 5.843], [-3.935, 0.077, 5.846], [-7.85, -5.611, 5.917], [-3.92, -5.634, 5.96], [-1.971, -4.231, 5.837], [-5.876, -4.25, 5.827], [-9.804, -9.614, 5.954], [-5.879, -9.64, 5.915], [-1.974, -2.713, 7.654], [-7.831, -1.434, 7.666], [-3.946, -1.41, 7.687], [-5.894, -2.789, 7.684], [-7.834, -6.906, 7.978], [-5.891, -8.33, 7.961], [-3.918, -6.918, 8.074], [-9.799, -8.327, 8.057], [-1.942, -3.896, 9.657], [-7.862, -5.311, 9.813], [-5.875, -9.994, 9.712], [-7.846, -0.283, 9.718], [-5.847, -3.911, 9.761], [-3.99, -0.293, 9.774], [-9.835, -9.965, 9.862], [-3.88, -5.271, 9.925], [-4.937, -2.06, 11.317], [-8.907, -6.385, 11.68], [-5.418, -9.077, 11.857], [-1.828, -2.898, 11.954], [-7.934, -1.114, 11.956], [-5.762, -6.689, 12.23], [-3.838, -5.138, 12.314], [-9.791, -10.132, 12.321], [-7.866, -8.663, 12.501], [-3.058, -0.27, 13.048], [-6.86, -4.037, 12.937], [-3.016, -7.688, 13.249], [-5.984, -1.192, 13.341], [-3.96, -3.008, 13.332], [-4.123, -10.326, 13.396], [-1.8, -4.798, 13.559], [-5.962, -8.533, 14.15], [-7.798, -6.692, 13.865], [-0.936, -2.147, 14.726], [-4.977, -5.856, 14.901], [-8.782, -9.465, 14.997], [-4.021, -1.211, 15.397], [-3.793, -8.816, 15.661], [-5.89, -3.064, 15.31], [-7.977, -4.878, 15.668], [-9.939, -6.632, 15.544], [-5.7, -10.657, 15.585], [-2.973, -3.973, 16.37], [-6.826, -0.303, 16.388], [-6.869, -7.587, 16.645], [-5.824, -4.822, 17.268], [-2.158, -1.435, 17.289], [-9.676, -8.455, 17.406], [-3.976, -6.85, 17.389], [-7.676, -2.919, 17.265], [-7.786, -10.502, 17.321], [-4.875, -2.145, 18.19], [-4.843, -9.549, 18.222], [-8.838, -5.775, 18.26], [-3.849, -4.837, 19.039], [-7.855, -1.073, 18.983], [-7.69, -8.62, 19.132], [-5.904, -6.559, 19.212], [-1.721, -3.082, 19.168], [-9.712, -10.374, 19.139], [-6.835, -3.954, 20.0], [-2.9, -0.271, 19.964], [-2.909, -7.658, 20.01], [-1.93, -5.001, 20.849], [-5.849, -1.298, 20.747], [-5.733, -8.561, 20.858], [-7.819, -6.836, 21.016], [-3.757, -3.041, 20.884], [-3.898, -10.481, 20.87], [-0.972, -2.131, 21.762], [-8.76, -9.457, 21.741], [-4.851, -5.789, 21.784], [-7.753, -4.824, 22.654], [-3.876, -1.034, 22.52], [-3.725, -8.55, 22.59], [-9.768, -6.583, 22.85], [-5.724, -3.097, 22.614], [-5.803, -10.347, 22.734], [-2.96, -3.896, 23.603], [-6.921, -0.15, 23.318], [-6.847, -7.631, 23.57]]}, "structure_relaxed_in_r2scan": {"lattice_angstrom": [[-7.841, 0.0, 0.0], [-3.921, -11.089, 0.0], [-1.631, 2.551, 39.668]], "species": ["Ir", "Ir", "Ir", "Ir", "Ir", "Ir", "Sc", "Sc", "Sc", "Si", "Ir", "Ir", "Ir", "Ir", "Ir", "Sc", "Sc", "Sc", "Si", "Si", "Si", "Ge", "Ge", "Ir", "Ge", "Ge", "Si", "Ge", "Si", "Ge", "Si", "Si", "Ge", "Ge", "Ge", "Si", "Si", "Ge", "Ge", "Ge", "Si", "Si", "Si", "Si", "Si", "Si", "Ge", "Ge", "Ge", "Ge", "Si", "Si", "Si", "Si", "Ge", "Ge", "Ge", "Ge", "Si", "Si", "Si", "Si", "Ge", "Ge", "Ge", "Ge", "Si", "Si", "Si", "Si", "Ge", "Ge", "Ge", "Ge", "Si", "Si", "Si", "Si", "Ge", "Ge", "Ge", "Ge", "Si", "Si", "Si", "Si", "Ge", "Ge", "Ge", "Ge", "Si", "Si", "Si", "Si", "Ge", "Ge", "Ge", "Ge", "Si", "Ge", "Ge", "Si", "Ge", "Si", "Ge", "Si", "Ge", "Si", "Ge", "Si", "Ge", "Si", "Ge", "Si", "Ge", "Ge", "Si", "Ge", "Si", "Ge", "Si", "Si", "Si", "Sc", "Sc", "Sc", "Ir", "Ir", "Ir", "Ir", "Ir", "Ir", "Sc", "Sc", "Sc", "Ir", "Ir", "Ir", "Ir", "Ir", "Ir", "Sc", "Sc", "Sc", "Ir", "Ir", "Ir", "Ir", "Ir", "Ir", "Sc", "Sc", "Sc", "Ir", "Ir", "Ir", "Ir", "Ir", "Ir", "Sc", "Sc", "Sc", "Ir", "Ir", "Ir", "Ir", "Ir", "Ir", "Sc", "Sc", "Sc", "Ir", "Ir", "Ir", "Ir", "Ir", "Ir", "Sc", "Sc", "Sc"], "cartesian_positions_angstrom": [[-4.174, 0.153, -15.172], [-4.243, -7.365, -15.118], [-8.38, -3.761, -15.135], [-10.322, -9.345, -15.362], [-2.324, -1.737, -15.327], [-6.084, -5.411, -15.314], [-3.601, -4.274, -14.754], [-7.169, -0.866, -14.506], [-7.062, -8.305, -14.44], [-6.313, -3.635, -13.732], [-4.539, -1.988, -13.596], [-9.74, -7.631, -13.455], [-2.33, -0.203, -13.181], [-4.027, -9.282, -13.172], [-7.612, -5.53, -13.056], [-1.25, -2.826, -12.741], [-4.92, -6.45, -12.697], [-9.006, -10.298, -12.662], [-2.078, -5.393, -12.947], [-0.285, -0.198, -11.943], [-7.963, -7.506, -11.803], [-6.147, -9.159, -11.832], [-6.351, -1.934, -11.797], [-3.591, -4.084, -11.668], [-3.439, -1.535, -11.405], [-10.706, -8.115, -11.246], [-7.621, -5.388, -10.557], [-5.726, -3.877, -10.191], [-3.535, -5.977, -10.09], [-1.828, -4.282, -9.854], [-4.028, -11.085, -9.62], [-4.0, -0.056, -9.594], [-9.908, -9.732, -9.553], [-5.997, -9.755, -9.499], [-7.795, -6.699, -8.078], [-5.873, -2.902, -7.915], [-1.988, -2.887, -7.866], [-3.934, -6.889, -7.869], [-7.851, -1.534, -7.824], [-3.97, -1.495, -7.723], [-9.717, -8.178, -7.775], [-5.943, -8.189, -7.765], [-7.844, -5.561, -5.926], [-3.924, -5.532, -5.885], [-3.91, 0.0, -5.856], [0.01, -0.018, -5.918], [-9.783, -9.682, -5.883], [-5.874, -9.691, -5.88], [-5.897, -4.182, -5.881], [-1.954, -4.179, -5.857], [-5.881, -2.772, -3.921], [-1.96, -2.772, -3.921], [-5.881, -8.317, -3.921], [-9.802, -8.317, -3.921], [-7.841, -6.931, -3.921], [-3.921, -6.931, -3.921], [-3.921, -1.386, -3.921], [-7.841, -1.386, -3.921], [-3.921, 0.0, -1.96], [0.0, 0.0, -1.96], [-3.921, -5.545, -1.96], [-7.841, -5.545, -1.96], [-5.881, -4.158, -1.96], [-1.96, -4.158, -1.96], [-5.881, -9.703, -1.96], [-9.802, -9.703, -1.96], [-5.881, -8.317, 0.0], [-9.802, -8.317, 0.0], [-1.96, -2.772, 0.0], [-5.881, -2.772, 0.0], [-3.921, -1.386, 0.0], [-7.841, -1.386, 0.0], [-3.921, -6.931, 0.0], [-7.841, -6.931, 0.0], [-3.921, -5.545, 1.96], [-7.841, -5.545, 1.96], [0.0, 0.0, 1.96], [-3.921, 0.0, 1.96], [-5.881, -9.703, 1.96], [-9.802, -9.703, 1.96], [-1.96, -4.158, 1.96], [-5.881, -4.158, 1.96], [-1.96, -2.772, 3.921], [-5.881, -2.772, 3.921], [-9.802, -8.317, 3.921], [-5.881, -8.317, 3.921], [-3.921, -6.931, 3.921], [-7.841, -6.931, 3.921], [-7.841, -1.386, 3.921], [-3.921, -1.386, 3.921], [0.018, 0.081, 5.842], [-3.927, 0.087, 5.825], [-7.838, -5.611, 5.914], [-3.908, -5.636, 5.961], [-1.958, -4.238, 5.839], [-5.865, -4.258, 5.816], [-9.796, -9.605, 5.958], [-5.872, -9.638, 5.906], [-1.95, -2.718, 7.647], [-7.814, -1.425, 7.661], [-3.921, -1.418, 7.635], [-5.878, -2.775, 7.64], [-7.813, -6.892, 7.987], [-5.886, -8.342, 7.956], [-3.912, -6.917, 8.092], [-9.781, -8.316, 8.066], [-1.917, -3.863, 9.686], [-7.84, -5.284, 9.833], [-5.866, -10.02, 9.708], [-7.828, -0.288, 9.72], [-5.817, -3.868, 9.73], [-3.984, -0.334, 9.721], [-9.793, -9.978, 9.863], [-3.87, -5.243, 9.921], [-4.911, -2.064, 11.307], [-8.878, -6.346, 11.72], [-5.449, -9.092, 11.853], [-1.842, -2.859, 11.978], [-7.906, -1.086, 11.956], [-5.775, -6.694, 12.257], [-3.79, -5.16, 12.311], [-9.8, -10.112, 12.313], [-7.864, -8.62, 12.464], [-3.067, -0.277, 13.075], [-6.83, -4.0, 12.884], [-2.994, -7.67, 13.26], [-5.946, -1.172, 13.338], [-4.001, -3.061, 13.349], [-4.129, -10.305, 13.392], [-1.742, -4.724, 13.624], [-5.988, -8.554, 14.179], [-7.815, -6.708, 13.947], [-0.821, -2.1, 14.661], [-5.024, -5.821, 14.891], [-8.817, -9.442, 14.955], [-4.022, -1.192, 15.406], [-3.808, -8.832, 15.686], [-5.929, -3.077, 15.297], [-7.926, -4.88, 15.724], [-9.989, -6.609, 15.542], [-5.708, -10.718, 15.569], [-2.991, -3.916, 16.272], [-6.786, -0.308, 16.368], [-6.92, -7.578, 16.644], [-5.765, -4.747, 17.343], [-2.199, -1.359, 17.368], [-9.708, -8.414, 17.42], [-4.043, -6.84, 17.346], [-7.65, -2.892, 17.282], [-7.813, -10.449, 17.28], [-4.864, -2.121, 18.212], [-4.912, -9.574, 18.163], [-8.896, -5.76, 18.236], [-3.841, -4.99, 19.154], [-7.954, -1.176, 19.07], [-7.813, -8.685, 19.217], [-5.963, -6.627, 19.161], [-1.831, -3.246, 18.997], [-9.791, -10.459, 19.038], [-6.875, -3.934, 19.994], [-2.96, -0.243, 20.002], [-2.965, -7.655, 19.951], [-1.978, -4.644, 21.117], [-6.022, -1.132, 20.869], [-5.929, -8.474, 20.978], [-7.96, -6.658, 20.862], [-3.919, -2.923, 20.74], [-4.03, -10.297, 20.673], [-1.06, -2.103, 21.825], [-8.792, -9.418, 21.77], [-4.882, -5.773, 21.781], [-7.739, -4.886, 22.689], [-3.972, -1.069, 22.541], [-3.774, -8.641, 22.609], [-9.895, -6.673, 22.628], [-5.801, -3.142, 22.514], [-5.84, -10.444, 22.663], [-3.045, -3.824, 23.719], [-7.045, -0.109, 23.296], [-6.839, -7.597, 23.582]]}}, {"contact_face": "(100)", "contact_strains_percent": [6.6, 0.5], "area_angstrom2": 87.0, "formula": "Ge49Ir43Sc26Si50", "electron_barrier_eV": 0.71, "hole_barrier_eV": 0.32, "interface_energy_J_per_m2": 0.1, "k_mesh": [6, 2, 1], "largest_force_eV_per_angstrom": 0.074, "relaxation_settled": true, "thickest_mixed_layer_angstrom": 2.3, "contact_atoms": 69, "contact_atoms_over_3.6_angstrom_from_the_semiconductors": 42, "structure_from_the_learned_potential": {"lattice_angstrom": [[0.0, 5.545, 0.0], [-15.682, 0.0, 0.0], [7.292, 1.317, 36.953]], "species": ["Ir", "Ir", "Ir", "Ir", "Ir", "Ir", "Sc", "Sc", "Sc", "Ir", "Ir", "Ir", "Ir", "Ir", "Ir", "Sc", "Sc", "Sc", "Si", "Ge", "Si", "Si", "Ge", "Si", "Sc", "Si", "Ge", "Ge", "Si", "Ge", "Ge", "Si", "Ge", "Ge", "Si", "Si", "Si", "Ge", "Ge", "Si", "Si", "Si", "Si", "Si", "Ge", "Ge", "Ge", "Ge", "Si", "Si", "Si", "Si", "Ge", "Ge", "Ge", "Ge", "Si", "Si", "Si", "Si", "Ge", "Ge", "Ge", "Ge", "Si", "Si", "Si", "Si", "Ge", "Ge", "Ge", "Ge", "Si", "Si", "Si", "Si", "Ge", "Ge", "Ge", "Ge", "Si", "Si", "Si", "Si", "Ge", "Ge", "Ge", "Ge", "Si", "Si", "Si", "Si", "Ge", "Ge", "Ge", "Ge", "Ge", "Ge", "Ge", "Ge", "Si", "Si", "Si", "Si", "Ir", "Si", "Si", "Ge", "Ge", "Si", "Si", "Sc", "Ge", "Ge", "Ge", "Ge", "Ge", "Si", "Si", "Si", "Sc", "Sc", "Sc", "Ir", "Ir", "Ir", "Ir", "Ir", "Ir", "Sc", "Sc", "Sc", "Ir", "Ir", "Ir", "Ir", "Ir", "Ir", "Sc", "Sc", "Sc", "Ir", "Ir", "Ir", "Ir", "Ir", "Ir", "Sc", "Sc", "Sc", "Ir", "Ir", "Ir", "Ir", "Ir", "Ir", "Sc", "Sc", "Sc", "Ir", "Ir", "Ir", "Ir", "Ir", "Ir", "Sc", "Sc", "Sc"], "cartesian_positions_angstrom": [[-8.505, 0.406, -14.755], [-13.769, 0.568, -14.818], [-11.206, 0.496, -14.823], [-3.319, 1.053, -14.733], [-5.96, 0.459, -14.673], [-0.747, 1.063, -14.664], [-15.192, 3.598, -14.12], [-10.049, 3.419, -14.136], [-4.705, 3.51, -14.094], [-2.11, 4.885, -13.152], [-7.269, 2.166, -13.133], [-12.412, 2.098, -13.041], [-12.483, 4.934, -12.704], [-7.229, 4.96, -12.483], [-2.084, 2.091, -12.447], [-9.761, 0.628, -12.433], [-15.081, 0.82, -12.354], [-4.649, 0.767, -12.319], [-13.897, 3.334, -11.667], [-8.902, 3.296, -11.656], [-3.542, 3.794, -11.584], [-5.874, 3.23, -11.555], [-0.575, 3.86, -11.522], [-12.083, 0.846, -10.95], [-11.342, 3.556, -10.682], [-7.655, 0.029, -10.196], [-2.011, 1.345, -10.024], [-9.661, 1.443, -9.79], [-3.864, 5.39, -9.741], [-5.806, 1.501, -9.718], [-13.937, 1.684, -9.735], [-0.104, 5.468, -9.699], [-7.813, 4.213, -8.038], [-11.76, 4.306, -8.017], [-1.96, 2.722, -7.959], [-9.81, 2.821, -7.842], [-5.876, 2.801, -7.756], [-3.893, 4.127, -7.738], [-0.016, 4.137, -7.734], [-13.678, 2.851, -7.707], [-11.737, -0.023, -5.931], [-7.849, -0.035, -5.961], [-3.91, 0.025, -5.848], [-0.02, 0.025, -5.842], [-13.704, 1.357, -5.849], [-9.789, 1.389, -5.892], [-5.901, 1.366, -5.852], [-1.962, 1.417, -5.916], [-9.802, 2.772, -3.921], [-5.881, 2.772, -3.921], [-1.96, 2.772, -3.921], [-13.722, 2.772, -3.921], [-11.762, 4.158, -3.921], [-7.841, 4.158, -3.921], [-3.921, 4.158, -3.921], [0.0, 4.158, -3.921], [-7.841, 0.0, -1.96], [-3.921, 0.0, -1.96], [0.0, 0.0, -1.96], [-11.762, 0.0, -1.96], [-9.802, 1.386, -1.96], [-5.881, 1.386, -1.96], [-1.96, 1.386, -1.96], [-13.722, 1.386, -1.96], [-5.881, 2.772, 0.0], [-1.96, 2.772, 0.0], [-13.722, 2.772, 0.0], [-9.802, 2.772, 0.0], [-7.841, 4.158, 0.0], [-3.921, 4.158, 0.0], [0.0, 4.158, 0.0], [-11.762, 4.158, 0.0], [-3.921, 0.0, 1.96], [0.0, 0.0, 1.96], [-11.762, 0.0, 1.96], [-7.841, 0.0, 1.96], [-5.881, 1.386, 1.96], [-1.96, 1.386, 1.96], [-13.722, 1.386, 1.96], [-9.802, 1.386, 1.96], [-1.96, 2.772, 3.921], [-13.722, 2.772, 3.921], [-9.802, 2.772, 3.921], [-5.881, 2.772, 3.921], [-3.921, 4.158, 3.921], [0.0, 4.158, 3.921], [-11.762, 4.158, 3.921], [-7.841, 4.158, 3.921], [-0.005, 0.062, 5.816], [-11.816, -0.03, 5.9], [-7.843, 0.035, 5.876], [-3.874, -0.035, 5.902], [-1.959, 1.407, 5.903], [-13.733, 1.412, 5.907], [-9.842, 1.375, 5.888], [-5.841, 1.376, 5.891], [-7.842, 4.136, 7.779], [-0.015, 4.224, 7.743], [-3.765, 4.114, 7.874], [-11.919, 4.105, 7.863], [-9.862, 2.8, 7.834], [-5.823, 2.807, 7.838], [-1.797, 2.673, 7.963], [-13.9, 2.684, 7.967], [-0.004, 2.074, 9.616], [-3.794, 0.135, 9.709], [-11.869, 0.095, 9.707], [-9.917, 1.371, 9.757], [-5.756, 1.385, 9.765], [-7.837, 5.457, 9.802], [-0.114, 5.339, 9.853], [-7.835, 2.732, 10.517], [-13.465, 1.682, 10.668], [-2.223, 1.754, 10.696], [-11.519, 4.53, 11.741], [-4.136, 4.636, 11.777], [-14.489, 4.563, 11.749], [-1.271, 4.645, 11.824], [-6.548, 4.683, 11.918], [-9.12, 4.668, 11.912], [-5.297, 1.871, 12.647], [-10.36, 1.783, 12.634], [-15.684, 1.786, 12.573], [-13.002, 2.908, 12.775], [-2.634, 3.022, 12.796], [-7.828, 3.153, 13.208], [-2.602, 0.376, 13.354], [-7.845, 0.466, 13.392], [-13.016, 0.236, 13.371], [-5.188, 4.707, 14.442], [-10.496, 4.557, 14.422], [-15.664, 4.567, 14.337], [-1.32, 2.081, 15.022], [-11.764, 1.961, 14.993], [-6.527, 1.893, 15.181], [-14.322, 1.978, 14.965], [-3.872, 2.163, 15.044], [-9.094, 1.992, 15.217], [-7.854, 4.774, 16.056], [-2.58, 4.727, 15.978], [-13.09, 4.642, 15.99], [-5.014, 0.604, 16.861], [-15.693, 0.502, 16.683], [-10.546, 0.404, 16.754], [-5.256, 3.39, 16.903], [-15.555, 3.238, 16.91], [-10.562, 3.145, 16.998], [-7.836, 2.041, 17.778], [-2.56, 1.949, 17.694], [-13.071, 1.917, 17.703], [-3.971, 4.568, 18.764], [-14.407, 4.975, 18.652], [-9.156, 4.694, 18.596], [-6.56, 5.045, 18.616], [-1.342, 4.693, 18.511], [-11.794, 4.712, 18.674], [-5.18, 1.986, 19.527], [-15.638, 1.975, 19.515], [-10.485, 2.054, 19.579], [-2.486, 3.322, 20.463], [-13.249, 3.386, 20.395], [-7.732, 3.436, 20.385], [-2.531, 0.648, 20.254], [-12.941, 0.734, 20.401], [-8.038, 0.732, 20.399], [-5.308, 4.782, 21.19], [-15.728, 4.718, 21.261], [-10.49, 4.871, 21.249]]}, "structure_relaxed_in_r2scan": {"lattice_angstrom": [[0.0, 5.545, 0.0], [-15.682, 0.0, 0.0], [7.328, 1.35, 36.946]], "species": ["Ir", "Ir", "Ir", "Ir", "Ir", "Ir", "Sc", "Sc", "Sc", "Ir", "Ir", "Ir", "Ir", "Ir", "Ir", "Sc", "Sc", "Sc", "Si", "Ge", "Si", "Si", "Ge", "Si", "Sc", "Si", "Ge", "Ge", "Si", "Ge", "Ge", "Si", "Ge", "Ge", "Si", "Si", "Si", "Ge", "Ge", "Si", "Si", "Si", "Si", "Si", "Ge", "Ge", "Ge", "Ge", "Si", "Si", "Si", "Si", "Ge", "Ge", "Ge", "Ge", "Si", "Si", "Si", "Si", "Ge", "Ge", "Ge", "Ge", "Si", "Si", "Si", "Si", "Ge", "Ge", "Ge", "Ge", "Si", "Si", "Si", "Si", "Ge", "Ge", "Ge", "Ge", "Si", "Si", "Si", "Si", "Ge", "Ge", "Ge", "Ge", "Si", "Si", "Si", "Si", "Ge", "Ge", "Ge", "Ge", "Ge", "Ge", "Ge", "Ge", "Si", "Si", "Si", "Si", "Ir", "Si", "Si", "Ge", "Ge", "Si", "Si", "Sc", "Ge", "Ge", "Ge", "Ge", "Ge", "Si", "Si", "Si", "Sc", "Sc", "Sc", "Ir", "Ir", "Ir", "Ir", "Ir", "Ir", "Sc", "Sc", "Sc", "Ir", "Ir", "Ir", "Ir", "Ir", "Ir", "Sc", "Sc", "Sc", "Ir", "Ir", "Ir", "Ir", "Ir", "Ir", "Sc", "Sc", "Sc", "Ir", "Ir", "Ir", "Ir", "Ir", "Ir", "Sc", "Sc", "Sc", "Ir", "Ir", "Ir", "Ir", "Ir", "Ir", "Sc", "Sc", "Sc"], "cartesian_positions_angstrom": [[-8.534, 0.362, -14.758], [-13.798, 0.506, -14.835], [-11.214, 0.4, -14.805], [-3.364, 1.068, -14.738], [-5.964, 0.403, -14.685], [-0.752, 1.093, -14.682], [-15.225, 3.588, -14.106], [-10.163, 3.379, -14.083], [-4.716, 3.498, -14.072], [-2.121, 4.914, -13.17], [-7.253, 2.122, -13.166], [-12.463, 2.044, -13.072], [-12.531, 4.913, -12.693], [-7.212, 4.94, -12.446], [-2.105, 2.091, -12.435], [-9.758, 0.607, -12.422], [-15.142, 0.804, -12.377], [-4.649, 0.756, -12.329], [-13.919, 3.294, -11.674], [-8.892, 3.274, -11.665], [-3.538, 3.814, -11.587], [-5.888, 3.187, -11.552], [-0.6, 3.868, -11.518], [-12.062, 0.772, -10.939], [-11.354, 3.457, -10.706], [-7.646, 0.002, -10.172], [-2.013, 1.367, -10.02], [-9.578, 1.486, -9.789], [-3.852, 5.396, -9.726], [-5.804, 1.48, -9.715], [-13.918, 1.666, -9.744], [-0.114, 5.473, -9.679], [-7.816, 4.217, -8.023], [-11.769, 4.328, -8.038], [-1.962, 2.725, -7.938], [-9.81, 2.84, -7.821], [-5.871, 2.798, -7.751], [-3.902, 4.134, -7.731], [-0.012, 4.137, -7.722], [-13.676, 2.852, -7.707], [-11.735, -0.023, -5.931], [-7.844, -0.024, -5.947], [-3.91, 0.027, -5.84], [-0.016, 0.029, -5.834], [-13.702, 1.359, -5.85], [-9.791, 1.392, -5.892], [-5.899, 1.369, -5.849], [-1.962, 1.411, -5.906], [-9.802, 2.772, -3.921], [-5.881, 2.772, -3.921], [-1.96, 2.772, -3.921], [-13.722, 2.772, -3.921], [-11.762, 4.158, -3.921], [-7.841, 4.158, -3.921], [-3.921, 4.158, -3.921], [0.0, 4.158, -3.921], [-7.841, 0.0, -1.96], [-3.921, 0.0, -1.96], [0.0, 0.0, -1.96], [-11.762, 0.0, -1.96], [-9.802, 1.386, -1.96], [-5.881, 1.386, -1.96], [-1.96, 1.386, -1.96], [-13.722, 1.386, -1.96], [-5.881, 2.772, 0.0], [-1.96, 2.772, 0.0], [-13.722, 2.772, 0.0], [-9.802, 2.772, 0.0], [-7.841, 4.158, 0.0], [-3.921, 4.158, 0.0], [0.0, 4.158, 0.0], [-11.762, 4.158, 0.0], [-3.921, 0.0, 1.96], [0.0, 0.0, 1.96], [-11.762, 0.0, 1.96], [-7.841, 0.0, 1.96], [-5.881, 1.386, 1.96], [-1.96, 1.386, 1.96], [-13.722, 1.386, 1.96], [-9.802, 1.386, 1.96], [-1.96, 2.772, 3.921], [-13.722, 2.772, 3.921], [-9.802, 2.772, 3.921], [-5.881, 2.772, 3.921], [-3.921, 4.158, 3.921], [0.0, 4.158, 3.921], [-11.762, 4.158, 3.921], [-7.841, 4.158, 3.921], [-0.002, 0.111, 5.77], [-11.814, -0.029, 5.896], [-7.84, 0.045, 5.873], [-3.872, -0.031, 5.894], [-1.968, 1.42, 5.892], [-13.721, 1.425, 5.897], [-9.84, 1.382, 5.896], [-5.84, 1.384, 5.898], [-7.839, 4.168, 7.804], [-0.012, 4.246, 7.651], [-3.75, 4.097, 7.853], [-11.927, 4.088, 7.849], [-9.859, 2.804, 7.838], [-5.82, 2.811, 7.84], [-1.756, 2.672, 7.937], [-13.932, 2.683, 7.943], [0.001, 1.937, 9.62], [-3.816, 0.089, 9.701], [-11.84, 0.044, 9.714], [-9.904, 1.363, 9.759], [-5.763, 1.382, 9.772], [-7.831, 5.48, 9.865], [-0.113, 5.224, 9.852], [-7.837, 2.794, 10.39], [-13.477, 1.587, 10.656], [-2.204, 1.652, 10.684], [-11.54, 4.456, 11.768], [-4.11, 4.552, 11.778], [-14.463, 4.501, 11.76], [-1.279, 4.582, 11.829], [-6.556, 4.622, 11.92], [-9.103, 4.636, 11.926], [-5.317, 1.85, 12.643], [-10.319, 1.775, 12.617], [-15.68, 1.735, 12.608], [-13.035, 2.788, 12.779], [-2.596, 2.911, 12.795], [-7.828, 3.096, 13.221], [-2.611, 0.289, 13.39], [-7.811, 0.439, 13.439], [-12.999, 0.163, 13.426], [-5.193, 4.608, 14.355], [-10.469, 4.507, 14.376], [-15.672, 4.494, 14.299], [-1.3, 2.036, 15.061], [-11.747, 1.912, 15.026], [-6.52, 1.887, 15.229], [-14.331, 1.952, 15.018], [-3.87, 2.093, 15.085], [-9.117, 2.002, 15.228], [-7.848, 4.747, 16.022], [-2.58, 4.736, 15.954], [-13.081, 4.616, 15.954], [-5.047, 0.489, 16.786], [-15.684, 0.46, 16.696], [-10.561, 0.397, 16.768], [-5.227, 3.402, 16.902], [-15.575, 3.27, 16.922], [-10.546, 3.186, 17.0], [-7.848, 2.029, 17.715], [-2.56, 2.001, 17.646], [-13.076, 1.882, 17.654], [-3.978, 4.57, 18.802], [-14.43, 4.983, 18.711], [-9.16, 4.705, 18.621], [-6.56, 5.052, 18.629], [-1.346, 4.692, 18.562], [-11.807, 4.719, 18.691], [-5.194, 1.978, 19.507], [-15.649, 1.952, 19.504], [-10.484, 2.058, 19.565], [-2.526, 3.245, 20.441], [-13.229, 3.328, 20.322], [-7.733, 3.417, 20.33], [-2.556, 0.652, 20.226], [-12.934, 0.743, 20.386], [-8.011, 0.786, 20.351], [-5.333, 4.77, 21.213], [-15.743, 4.742, 21.314], [-10.477, 4.859, 21.26]]}}, {"contact_face": "(110)", "contact_strains_percent": [6.6, 6.6], "area_angstrom2": 43.5, "formula": "Ge26Ir22Sc12Si26", "electron_barrier_eV": 0.71, "hole_barrier_eV": 0.32, "interface_energy_J_per_m2": -0.6, "rough_electron_barriers_at_the_semiconductors_upper_and_lower_faces_from_the_field_in_its_middle_eV": [0.63, 0.79], "k_mesh": [6, 4, 1], "largest_force_eV_per_angstrom": 0.059, "relaxation_settled": true, "thickest_mixed_layer_angstrom": 2.1, "contact_atoms": 34, "contact_atoms_over_3.6_angstrom_from_the_semiconductors": 16, "structure_from_the_learned_potential": {"lattice_angstrom": [[0.0, 5.545, 0.0], [-7.841, 0.0, 0.0], [3.504, 2.085, 38.028]], "species": ["Sc", "Ir", "Sc", "Ir", "Ir", "Ir", "Si", "Si", "Sc", "Ir", "Ge", "Sc", "Ge", "Ir", "Si", "Ge", "Ge", "Si", "Si", "Ge", "Ge", "Si", "Si", "Si", "Ge", "Ge", "Si", "Si", "Ge", "Ge", "Si", "Si", "Ge", "Ge", "Si", "Si", "Ge", "Ge", "Si", "Si", "Ge", "Ge", "Si", "Si", "Ge", "Ge", "Si", "Si", "Ge", "Ge", "Ge", "Ge", "Si", "Si", "Si", "Si", "Ge", "Ge", "Ir", "Ir", "Ge", "Si", "Ge", "Si", "Sc", "Sc", "Ir", "Ir", "Ir", "Ir", "Sc", "Sc", "Ir", "Ir", "Sc", "Ir", "Sc", "Ir", "Ir", "Ir", "Sc", "Ir", "Sc", "Ir", "Ir", "Ir"], "cartesian_positions_angstrom": [[-5.259, 0.301, -15.804], [-2.547, 1.458, -15.722], [-7.226, 3.225, -15.359], [-2.311, 4.306, -15.402], [-4.329, 2.73, -14.026], [-0.529, 0.738, -14.022], [-1.935, 2.679, -13.712], [-6.079, 1.255, -13.437], [-3.33, 0.097, -13.176], [-6.324, 4.506, -13.148], [-0.677, 4.839, -11.993], [-0.097, 2.168, -11.62], [-5.141, 3.004, -11.594], [-2.734, 3.45, -11.564], [-3.638, 5.199, -10.004], [-5.704, 1.202, -9.838], [-2.177, 1.601, -9.832], [-0.099, 0.152, -9.774], [-5.824, 2.732, -7.924], [-7.839, 4.127, -7.903], [-3.907, 4.181, -7.824], [-1.999, 2.776, -7.78], [-3.939, 0.019, -5.88], [0.022, -0.024, -5.912], [-5.888, 1.414, -5.902], [-1.944, 1.361, -5.86], [-1.96, 2.772, -3.921], [-5.881, 2.772, -3.921], [-3.921, 4.158, -3.921], [0.0, 4.158, -3.921], [0.0, 0.0, -1.96], [-3.921, 0.0, -1.96], [-1.96, 1.386, -1.96], [-5.881, 1.386, -1.96], [-5.881, 2.772, 0.0], [-1.96, 2.772, 0.0], [0.0, 4.158, 0.0], [-3.921, 4.158, 0.0], [-3.921, 0.0, 1.96], [0.0, 0.0, 1.96], [-5.881, 1.386, 1.96], [-1.96, 1.386, 1.96], [-1.96, 2.772, 3.921], [-5.881, 2.772, 3.921], [-3.921, 4.158, 3.921], [0.0, 4.158, 3.921], [-0.005, 0.026, 5.867], [-3.924, -0.003, 5.876], [-1.983, 1.385, 5.907], [-5.863, 1.382, 5.884], [-0.013, 4.065, 7.719], [-3.893, 4.225, 7.86], [-5.834, 2.785, 7.827], [-2.01, 2.78, 7.877], [-7.699, 4.966, 9.888], [-3.742, 5.49, 9.964], [-5.952, 1.83, 10.046], [-2.289, 1.972, 10.164], [-5.731, 5.023, 11.129], [-0.146, 1.299, 11.341], [-1.746, 4.841, 11.305], [-4.433, 2.997, 11.523], [-6.973, 3.386, 12.68], [-6.466, 0.729, 13.06], [-1.992, 2.545, 13.042], [-3.738, 5.301, 13.177], [-0.778, 5.16, 13.738], [-4.828, 2.32, 13.82], [-2.646, 1.139, 15.25], [-2.879, 3.883, 15.296], [-7.659, 2.042, 15.434], [-5.867, 4.751, 15.469], [-0.816, 5.201, 16.405], [-4.712, 2.19, 16.452], [-3.677, 5.252, 17.677], [-6.867, 3.484, 17.641], [-1.963, 2.468, 17.741], [-6.571, 0.712, 17.727], [-4.818, 2.524, 18.938], [-0.823, 4.82, 18.932], [-7.537, 2.095, 20.013], [-2.78, 1.014, 20.017], [-5.769, 4.926, 20.133], [-2.939, 3.861, 20.139], [-0.925, 5.309, 21.41], [-4.691, 2.13, 21.441]]}, "structure_relaxed_in_r2scan": {"lattice_angstrom": [[0.0, 5.545, 0.0], [-7.841, 0.0, 0.0], [3.509, 2.102, 38.011]], "species": ["Sc", "Ir", "Sc", "Ir", "Ir", "Ir", "Si", "Si", "Sc", "Ir", "Ge", "Sc", "Ge", "Ir", "Si", "Ge", "Ge", "Si", "Si", "Ge", "Ge", "Si", "Si", "Si", "Ge", "Ge", "Si", "Si", "Ge", "Ge", "Si", "Si", "Ge", "Ge", "Si", "Si", "Ge", "Ge", "Si", "Si", "Ge", "Ge", "Si", "Si", "Ge", "Ge", "Si", "Si", "Ge", "Ge", "Ge", "Ge", "Si", "Si", "Si", "Si", "Ge", "Ge", "Ir", "Ir", "Ge", "Si", "Ge", "Si", "Sc", "Sc", "Ir", "Ir", "Ir", "Ir", "Sc", "Sc", "Ir", "Ir", "Sc", "Ir", "Sc", "Ir", "Ir", "Ir", "Sc", "Ir", "Sc", "Ir", "Ir", "Ir"], "cartesian_positions_angstrom": [[-5.235, 0.272, -15.789], [-2.582, 1.43, -15.74], [-7.254, 3.188, -15.378], [-2.274, 4.291, -15.4], [-4.373, 2.688, -14.032], [-0.572, 0.716, -14.018], [-1.964, 2.644, -13.717], [-6.106, 1.226, -13.421], [-3.306, 0.041, -13.189], [-6.326, 4.475, -13.18], [-0.636, 4.842, -11.952], [-0.133, 2.163, -11.607], [-5.142, 3.015, -11.59], [-2.718, 3.442, -11.59], [-3.608, 5.188, -9.991], [-5.691, 1.182, -9.846], [-2.196, 1.62, -9.811], [-0.119, 0.19, -9.737], [-5.823, 2.722, -7.921], [-7.839, 4.132, -7.9], [-3.924, 4.19, -7.815], [-2.007, 2.789, -7.764], [-3.939, 0.026, -5.873], [0.025, -0.023, -5.906], [-5.892, 1.413, -5.896], [-1.941, 1.362, -5.859], [-1.96, 2.772, -3.921], [-5.881, 2.772, -3.921], [-3.921, 4.158, -3.921], [0.0, 4.158, -3.921], [0.0, 0.0, -1.96], [-3.921, 0.0, -1.96], [-1.96, 1.386, -1.96], [-5.881, 1.386, -1.96], [-5.881, 2.772, 0.0], [-1.96, 2.772, 0.0], [0.0, 4.158, 0.0], [-3.921, 4.158, 0.0], [-3.921, 0.0, 1.96], [0.0, 0.0, 1.96], [-5.881, 1.386, 1.96], [-1.96, 1.386, 1.96], [-1.96, 2.772, 3.921], [-5.881, 2.772, 3.921], [-3.921, 4.158, 3.921], [0.0, 4.158, 3.921], [0.015, 0.026, 5.861], [-3.908, 0.003, 5.873], [-1.963, 1.389, 5.909], [-5.85, 1.382, 5.872], [0.031, 4.081, 7.722], [-3.884, 4.221, 7.858], [-5.81, 2.751, 7.828], [-1.982, 2.788, 7.869], [-7.742, 5.037, 9.874], [-3.773, 5.49, 9.969], [-5.895, 1.738, 10.021], [-2.296, 2.007, 10.17], [-5.764, 4.932, 11.14], [-0.133, 1.315, 11.331], [-1.778, 4.855, 11.283], [-4.456, 2.94, 11.536], [-6.999, 3.374, 12.717], [-6.476, 0.713, 13.032], [-1.996, 2.536, 13.04], [-3.731, 5.287, 13.186], [-0.82, 5.141, 13.752], [-4.792, 2.254, 13.805], [-2.636, 1.136, 15.238], [-2.906, 3.872, 15.302], [-7.68, 2.038, 15.385], [-5.912, 4.747, 15.414], [-0.839, 5.149, 16.432], [-4.739, 2.187, 16.45], [-3.723, 5.28, 17.609], [-6.838, 3.488, 17.652], [-1.998, 2.482, 17.684], [-6.649, 0.759, 17.706], [-4.772, 2.521, 18.909], [-0.801, 4.841, 18.934], [-7.571, 2.089, 19.992], [-2.85, 0.993, 20.033], [-5.815, 4.905, 20.112], [-2.913, 3.87, 20.087], [-0.948, 5.373, 21.394], [-4.701, 2.16, 21.416]]}}], "notes_on_the_results": {"notes": ["in all of its cells the two crystals have mixed, so the interface isn't abrupt: the barrier there is that of the mixed layer found, and not of the contact's own crystal and face, and the interface energy includes the heat of that reaction, as far as this thin cell and short search let it go", "the search could add or remove atoms at the chemical potentials given, as if from a reservoir, and the interface energy includes what that gained; had the two crystals been their only source, with pure elements left over, the same cells would give 0.20 J/m², or less if those elements reacted in turn"]}, "run_times": ["structure search with the learned potential PET-MAD, 3 runs (86 to 180 atoms): 529 to 951 s each on 16 vCPUs (AMD EPYC).", "r²SCAN relaxation in our DFT code, 3 runs (86 to 180 atoms): 74 to 633 s each on 16 vCPUs (AMD EPYC).", "r²SCAN single point in our DFT code (180 atoms): 1,025 s on 16 vCPUs (AMD EPYC).", "r²SCAN single point in our DFT code, 2 runs (86 to 168 atoms): 185 to 302 s each on 16 vCPUs (AMD EPYC, Intel Xeon)."]}